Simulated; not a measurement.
{"formula": "Mn4Si7", "space_group": "P-4c2", "property": "a calculation that gave no result", "of": {"calculation": "a slab", "settings": {"faces": 3, "most_electrons": 3000, "hybrid_electrons": 1200, "states": true, "thickness": 12, "hybrid": true}, "face": "(1 0 4)", "cut": "1 of 2"}, "method": {"name": "a slab, for the crystal as relaxed in r²SCAN", "program": "dft"}, "notes": ["Those differ slightly, which adds to the error of any difference between the runs, and can by itself fail a check.", "The remaining notes are on the crystal's structure and ground state.", "A real form can lie above another if it is made at high pressure or temperature. DFT can also misrank two forms, as r²SCAN puts rutile above anatase, and hcp Co above bcc.", "In an intermetallic compound, boride, carbide or silicide of a transition metal, the gap in r²SCAN can be too wide as well as too narrow.", "r²SCAN can choose the wrong magnetic order, or give one to a crystal that really has none."], "structure": {"cell": {"a": 5.463, "c": 17.193}, "sites": [["Mn", "2a", 0, 0, 0.25], ["Mn", "2c", 0, 0, 0], ["Mn", "4h", 0.5, 0.5, 0.1303], ["Mn", "4i", 0, 0.5, 0.0651], ["Mn", "4i", 0, 0.5, 0.3086], ["Si", "4e", 0.3339, 0.3339, 0.25], ["Si", "8j", 0.1593, 0.3219, 0.6827], ["Si", "8j", 0.1561, 0.1977, 0.3868], ["Si", "8j", 0.2282, 0.3462, 0.9604]], "relaxed_in": "r²SCAN", "starting_structure": "a measured one from the Crystallography Open Database"}, "ground_state": {"method": "r²SCAN", "program": "dft", "energy_above_hull_meV_per_atom": 18, "magnetic_order": "ferrimagnetic"}, "notes_on_the_results": {"notes": ["The slab of (1 0 4) gave no values. A run needed more time or memory than it was given.", "The remaining notes are on the crystal's structure and ground state.", "The crystal lies 18 meV per atom above another structure of this formula, one from our own calculations in space group C2/m."]}, "run_times": {"this_calculation": ["The learned potential PET-OMat, first guess at the structure, which DFT may not use (44 atoms): 13 s on 4 vCPUs (AMD EPYC).", "The learned potential PET-OMat, screening and relaxations of candidate slabs, 4 runs: from 84 s (at most 96 atoms, 1 face) to 4.9 min (at most 200 atoms, 8 faces) on 16 vCPUs (AMD EPYC), summing to 12 min.", "r²SCAN single point, 20 runs (spin-polarised): from 39 s (44 atoms, 32 k-points) to 12 min (88 atoms, 100 k-points, cell with vacuum) on 16 vCPUs (AMD EPYC), summing to 92 min.", "r²SCAN single point, 7 runs (spin-polarised, cell with vacuum): from 7.7 min (264 atoms, 4 k-points) to 77 min (264 atoms, 20 k-points) on 32 vCPUs, summing to 2.8 h.", "r²SCAN relaxation in a fixed cell, with its SCF unconverged, 4 runs (176 atoms, 3 k-points, spin-polarised, cell with vacuum): from 1.8 h to 4.1 h on 16 vCPUs (AMD EPYC), summing to 12 h.", "r²SCAN relaxation in a fixed cell, out of memory, 2 runs (176 atoms, 3 k-points, spin-polarised, cell with vacuum): 5 s each on 32 vCPUs (AMD EPYC).", "r²SCAN relaxation in a fixed cell (44 atoms, 9 k-points, spin-polarised, cell with vacuum, 12 steps): 10 min on 16 vCPUs (AMD EPYC).", "r²SCAN relaxation in a fixed cell, 2 runs (spin-polarised, cell with vacuum): 3.4 h (176 atoms, 25 k-points, 6 steps) and 4.8 h (132 atoms, 21 k-points, 7 steps) on 32 vCPUs (AMD EPYC).", "r²SCAN relaxation in a fixed cell, 11 runs (spin-polarised, cell with vacuum): from 2.1 min (88 atoms, 25 k-points, 3 steps) to 9.7 min (132 atoms, 21 k-points, 7 steps) on 16 vCPUs (AMD EPYC), summing to 51 min.", "r²SCAN relaxation in a fixed cell, unfinished (88 atoms, 49 k-points, spin-polarised, cell with vacuum): 7.3 h on 16 vCPUs (AMD EPYC).", "HSE06 single point with band energies (44 atoms, 16 k-points, bands at 1 k-point, spin-polarised): 1.8 min on 32 vCPUs (AMD EPYC).", "HSE06 single point (44 atoms, 16 k-points, spin-polarised): 7.8 min on 16 vCPUs (AMD EPYC).", "r²SCAN single point with band energies (44 atoms, 16 k-points, bands at 1 k-point, spin-polarised): 66 s on 4 vCPUs (AMD EPYC).", "HSE06 single point, with its SCF unconverged, 5 runs (88 atoms, spin-polarised, cell with vacuum): from 12 min (9 k-points) to 67 min (8 k-points) on 32 vCPUs (AMD EPYC), summing to 2.2 h.", "HSE06 single point, unfinished, 3 runs (88 atoms, spin-polarised, cell with vacuum): from 5.0 h (9 k-points) to 5.0 h (8 k-points) on 32 vCPUs (AMD EPYC), summing to 15 h.", "r²SCAN single point, 2 runs (40 k-points, spin-polarised, cell with vacuum): 38 min (88 atoms) and 3.6 h (132 atoms) on 32 vCPUs.", "r²SCAN single point (88 atoms, 8 k-points, spin-polarised, cell with vacuum): 15 min on 16 vCPUs (AMD EPYC).", "Together these used 1397 vCPU-hours."]}}